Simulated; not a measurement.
{"formula": "Ti2Se3", "space_group": "R-3", "property": "electric field gradients and quadrupole couplings", "method": {"name": "r²SCAN", "program": "dft", "known_error": "In our tests on 74 crystals, none a known magnet or with a U, 83 quadrupole couplings lay typically 10% from the measured ones, but small ones can be far off, and in four salts with nearly degenerate d orbitals Fe's Mössbauer splittings were mostly 1.6 to 3 times too large."}, "notes": ["The gradients are for atoms at rest. Vzz is the tensor's principal value of largest size. A coupling is the size of eQVzz/h, for the isotope's tabulated quadrupole moment Q (Stone, IAEA, INDC(NDS)-0833, 2021). A site's number counts its element's sites in the structure's order.", "The gradients are those of the magnetic state, whose order, uneven filling of the orbitals or slight distortion can give a site a gradient or an asymmetry that the structure's symmetry forbids. Where it makes a site's atoms differ, the largest is given. An NQR line leaves out the hyperfine field of that order, which would split it.", "The remaining notes are on the crystal's structure and ground state.", "Without a U, r²SCAN can turn an insulating sulfide or selenide with moments into a metal, as r²SCAN did GaV₄S₈ in our tests, though most such metals had no gap in HSE06 either.", "r²SCAN can give a metal moments that are too large, or that the real one lacks, and can choose the wrong order."], "caution": "Some of these results are doubtful; see the notes after them.", "values": {"sites": {"Ti1": {"Vzz_1e21_V_per_m2": -5.6, "asymmetry": 0.0, "Vzz_axis": "along c", "isotope": "49Ti", "quadrupole_coupling_size_MHz": 33.5, "highest_NQR_line_MHz": 7.17}, "Ti2": {"Vzz_1e21_V_per_m2": -1.84, "asymmetry": 0.0, "Vzz_axis": "along c", "isotope": "49Ti", "quadrupole_coupling_size_MHz": 11.0, "highest_NQR_line_MHz": 2.35}, "Ti3": {"Vzz_1e21_V_per_m2": -4.29, "asymmetry": 0.0, "Vzz_axis": "along c", "isotope": "49Ti", "quadrupole_coupling_size_MHz": 25.6, "highest_NQR_line_MHz": 5.49}, "Se": {"Vzz_1e21_V_per_m2": 3.0, "asymmetry": 0.4}}}, "structure": {"cell": {"a": 6.298, "c": 17.931}, "sites": [["Ti", "3a", 0, 0, 0], ["Ti", "3b", 0, 0, 0.5], ["Ti", "6c", 0, 0, 0.163], ["Se", "18f", 0.0007, 0.3375, 0.9181]], "relaxed_in": "r²SCAN", "starting_structure": "a calculated one from the Alexandria database"}, "ground_state": {"method": "r²SCAN", "program": "dft", "energy_above_hull_meV_per_atom": 3, "magnetic_order": "ferromagnetic", "kind_of_order_is_decided_in_this_method": false}, "notes_on_the_results": {"notes": ["At Se, a coarser mesh of k-points may change the gradient by up to a quarter, or by 0.04 × 10²¹ V/m² where it is small.", "The remaining notes are on the crystal's structure and ground state.", "The magnetic order is undecided, since the lowest states are too close to rank with confidence."]}, "run_times": {"this_property": ["r²SCAN single point with electric field gradients, 2 runs (10 atoms, spin-polarised): 51 s (10×10×10 k-mesh) and 92 s (13×13×13 k-mesh) on 16 vCPUs (AMD EPYC)."]}}